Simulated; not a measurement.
{"title": "Br₂ breaking its Br–Br bond, on bare β-Si₃N₄(10-10)", "sort": "an etchant's dissociation", "process": "chemical etching, by neutral molecules or atoms in a vacuum, with no ions, light or solvent", "equation": "the surface + Br₂(g) → Br (on 1 N) + Br (on 1 Si), with the surface's N45–Si81 parted", "notation": "A star marks an atom that is bound to the rest of the solid, a dot a dangling bond, and (g) one molecule or atom in the gas.", "surface": "bare β-Si₃N₄(10-10).", "molecules": ["Br₂, bromine"], "series": [{"series": "A molecule breaks one of its bonds on a bare surface (the surface: bare β-Si₃N₄(10-10))", "what_changes": "the etchant", "here": "Br₂"}, {"series": "A molecule breaks one of its bonds on a bare surface (the etchant: Br₂)", "what_changes": "the surface and its site", "here": "bare β-Si₃N₄(10-10)"}], "method": {"slab": "The slab was cut from the bulk crystal, with six planes of Si. Its lowest layers are held at the bulk's places, and their cut bonds are capped with H. Its top was annealed with the learned potential PET-MAD-S 1.6, and r²SCAN+rVV10 then chose among several forms. For this record DFT relaxed all but the 48 held atoms of the slab's 96 (Si₃₆N₄₈H₁₂), in a periodic cell of 11.56 by 11.56 Å at 98° (1.32 nm²) that is 22.5 Å high. The cell's sides and the held atoms' places were set beforehand, with our DFT code, another plane-wave PAW code.", "dft": "Plane-wave PAW DFT in VASP 6.6.1, with a cutoff of 500 eV, the Γ point alone, Gaussian smearing of 0.01 eV and a dipole correction. Each gas is one molecule in a box, at the same cutoff. The PAW datasets are VASP's Br_GW, H_GW, N_GW_new and Si, whose projectors are applied in real space on slabs. Structures were converged on r²SCAN+rVV10's own forces, to 0.03 eV/Å unless a doubt says otherwise, by our optimiser, in which a learned potential only chooses the next point. Each energy is then a single point from a fresh start, with its total moment held at a whole number. Where a closed shell on a slab had orbitals that polarise easily, or a narrow gap, a start with opposed moments was tried too, and a triplet if that won, if the gap was narrow or, in r²SCAN+rVV10, if one atom had filled and empty levels close together. A molecule with a small gap was tried at other total moments. Other methods began from r²SCAN+rVV10's moments, and on a slab kept an open shell's total. The lowest state is given, and that search can miss a lower one. The values in HSE06-D3(BJ), rev-vdW-DF2 and RPBE are such single points on r²SCAN+rVV10's structures, and not those methods' own minima or saddles. RPBE has no dispersion term, so can put a state that dispersion binds, as it does a large adsorbed molecule, far too high. Short launches in RPBE start each run, seed its spins, and print the charges of r²SCAN+rVV10's orbitals, which they then hold still. Their energies and forces, of which VASP can warn, aren't used. HSE06's exact exchange is on VASP's coarser grid (PRECFOCK = Fast), which by an estimate puts about 1% of such cases off by 0.02 to 0.05 eV, or over 10% of a small value.", "search": "Paths were searched with the potential PET-MAD (PET-MAD-S 1.6, learned from r²SCAN without spin), with D3(BJ) added. From 4 choices of reacting atoms it relaxed 80 poses with the bonds half made, tried to climb from 16 of them to saddles, and drove the bonds from 10 other starts, and found 10 paths, repeats included. One of the lowest paths was then tried in DFT. A lower path, or another reaction altogether, may exist. Any barrier between the gas and the path's start wasn't searched for in DFT. Beside those counts, a second search from 31 new starts, with another learned potential, offered DFT no further path. The lowest product was sought from poses of the whole gas, and then by 205 relaxations in another learned potential, with the fragments set down at random sites or as in like cases' products. DFT relaxed 3 of the forms that those searches gave. The times that are listed leave out those searches' runs on the potentials.", "zero_point_terms": "They are harmonic, from the vibrations of 9 atoms at and around the reacting bonds, with all the others held. DFT's are from central differences of 0.03 Å, which soften the turning of an X–H, so that a free H₂'s or HF's reads up to about 200i cm⁻¹. "}, "known_errors": ["This sort of step hasn't been checked against measurements. Where 17 saddles from the same search were set against experiments, mostly for small molecules on silicon and metals, r²SCAN+rVV10's energy from the gas was off by 0.38 eV on average (70% of their mean size), and too low in 16. These checks, and any counts of repeated searches, are from calculations in our DFT code, another code. The quickest 26 of 28 steps that were searched afresh in both codes had the same sort of outcome, though in one a search found only a part of the path. Their r²SCAN+rVV10 barriers and other energies differed by a mean 0.018 eV (under 2%), and by at most 0.05 eV but for two reaction energies (0.13 and 0.28 eV), whose searches probably found different products. The other 2 weren't compared.", "In a random 44 steps with a whole barrier, a harder search from another seed moved that by a mean 0.04 eV (3%), and lowered no highest saddle by over 0.05 eV, but in two it found only a barrier 0.3 or 0.5 eV (5 or 48%) higher. Of eight with a partial or stray path, it lowered one by 1.05 eV (75% of those barriers' mean). Of 11 with no barrier, it gave a saddle in one. ", "Energies are electronic ones, extrapolated to no smearing, with no zero-point, thermal or entropy terms and no spin–orbit coupling. They hold for this slab and coverage, and the slab's size wasn't varied for this case."], "doubts": ["Some of these results are doubtful; see the notes after them."], "reacting_bonds": {"mechanism_searched": "One Br–Br bond parts. The halves were drawn towards open atoms of the surface, but are free to end anywhere, or to part further.", "site_and_mechanism": "with Br drawn to Si and Br to N", "bonds_to_break": ["Br97–Br98"], "pairs_that_the_search_drew_together": ["Si79–Br97", "N73–Br98"]}, "outcome": "No barrier was found along this path. DFT followed it downhill to the reacted state. It starts 0.20 eV below the reactants apart, with the gas's nearest atom 3.9 Å from one of the surface's. The lowest product found is 2 Br (each on 1 Si), with the surface's N44–Si80 and N45–Si81 and N47–Si83 parted, which leaves two unpaired electrons on the surface.", "values": [{"quantity": "barrier from the path's start to its end", "definition": "No saddle was found, in r²SCAN+rVV10. The other methods didn't test that.", "eV": {"r²SCAN+rVV10": 0.0}}, {"quantity": "reaction energy", "definition": "The energy of the path's end less that of the reactants apart. It's negative where the step releases energy. The product is the minimum in which this path ends, and may not be the lowest.", "eV": {"r²SCAN+rVV10": -3.47, "HSE06-D3(BJ)": -3.58, "rev-vdW-DF2": -3.23, "RPBE": -2.47}, "agreement": "The slab's 3 methods with dispersion agree on the sign, and span 0.35 eV, or 10% of r²SCAN+rVV10's value. RPBE, without dispersion, has the same sign as r²SCAN+rVV10.", "zero_point_term_to_add_eV": {"r²SCAN+rVV10": 0.03}}, {"quantity": "reaction energy to the lowest product found", "definition": "The energy of the same bond's splitting, to the lowest product of a separate search over sites and conformers, which a learned potential proposed and DFT relaxed. No path to that product was calculated. This case's series take this value. In it Br97 is bonded to Si83; Br98 is bonded to Si79. The lowest product also has N47–Si83 parted, which its energy includes.", "eV": {"r²SCAN+rVV10": -5.92, "HSE06-D3(BJ)": -5.44, "rev-vdW-DF2": -5.48, "RPBE": -5.15}, "agreement": "The slab's 3 methods with dispersion agree on the sign, and span 0.48 eV, or 8% of r²SCAN+rVV10's value. RPBE, without dispersion, has the same sign as r²SCAN+rVV10."}], "states": {"about": "All of these are r²SCAN+rVV10's, unless a key names another method. An atom's number is its place in the cell, and a bonded neighbour is any atom within about 1.3 times the sum of the covalent radii, which at a saddle can be a mere contact. Energies count from the surface before the step, with any arriving gas far away. A slab's gap and edges are those of the whole thin slab at its k-points, surface states and underside included, so they aren't the material's own. Where a molecule has no bound empty level, its LUMO is a state of its box. The dipole is the whole cell's, and is positive where its positive end is on top. Bader's charges are from VASP's smooth valence density, in basins that critic2 found, and in tests lay up to 0.23 e from those of our DFT code (about 6% of Si's, and 10% of H's). ", "in_order": [{"state": "the surface before the step", "is": "a minimum", "bonded_neighbours_Å": {"N73": "Si49 1.61, Si55 1.62", "Si79": "N65 1.63, N69 1.65, N67 1.65"}, "bader_charges_e": {"N73": -2.18, "Si79": 2.99}, "gap_eV": {"r²SCAN+rVV10": 1.86, "HSE06-D3(BJ)": 2.73}, "band_edges_from_the_vacuum_eV": {"r²SCAN+rVV10": {"highest_filled": -5.13, "lowest_empty": -3.27}, "HSE06-D3(BJ)": {"highest_filled": -5.69, "lowest_empty": -2.96}}, "dipole_e_Å": -0.93}, {"state": "the arriving gas", "is": "a molecule of Br₂", "lengths_Å": {"Br97–Br98": 2.29}, "bonded_neighbours_Å": {"Br97": "Br98 2.29", "Br98": "Br97 2.29"}, "bader_charges_e": {"Br97": 0.0, "Br98": 0.0}, "homo_lumo_gap_eV": {"r²SCAN+rVV10": 2.64, "HSE06-D3(BJ)": 3.7}}, {"state": "the path's start", "is": "no minimum, but the point from which DFT's free relaxation began, as the potential's search placed it", "energy_eV": -0.2, "lengths_Å": {"Br97–Br98": 2.29, "Si79–Br97": 4.01, "N73–Br98": 3.88}}, {"state": "the path's end", "is": "a minimum", "energy_eV": -3.47, "lengths_Å": {"Br97–Br98": 4.16, "Si79–Br97": 2.2, "N73–Br98": 3.34}, "bonded_neighbours_Å": {"N73": "Si55 1.62, Si49 1.62", "Si79": "N65 1.69, N67 1.71, N69 1.76, Br97 2.20", "Br97": "Si79 2.20", "Br98": "N75 1.86"}, "bader_charges_e": {"N73": -2.19, "Si79": 3.01, "Br97": -0.7, "Br98": 0.2, "sum over the atoms from the gas": -0.5}, "gap_eV": {"r²SCAN+rVV10": 2.01, "HSE06-D3(BJ)": 2.91}, "dipole_e_Å": -0.8, "other_bonds_since_the_reactants": "N75–Br98 formed, and N45–Si81 parted"}]}, "structures": {"about": "Positions in Å of the reacting groups and the atoms that hold them, with the vacuum along +z. The minima and saddles are r²SCAN+rVV10's. The slab is periodic in its plane, so two bonded atoms may be printed a cell apart.", "the path's start": "Si49 4.00 10.18 11.40; Si55 5.82 12.21 11.65; N65 0.35 8.13 12.02; N67 3.03 9.01 12.36; N69 0.87 10.89 12.36; N73 4.88 11.11 12.38; N75 2.70 13.01 12.38; Si79 1.41 9.33 12.34; Br97 2.36 9.81 16.20; Br98 3.95 11.45 16.12", "the path's end": "Si49 3.95 10.13 11.40; Si55 5.79 12.18 11.65; N65 0.35 8.13 12.03; N67 2.97 8.99 12.34; N69 0.84 10.85 12.35; N73 4.79 11.13 12.36; N75 2.67 12.97 12.29; Si79 1.35 9.24 12.82; Br97 1.14 9.11 15.01; Br98 2.61 12.91 14.15"}, "notes_on_the_results": {"doubts": ["This is the cleaved face, on which half of the threefold Si atoms have sunk towards a fourth N. It has states in the gap.", "By the path's end, N45–Si81 parted too. The search didn't ask for that, and the energies include it."]}, "run_times": ["search for the step's paths with the learned potential PET-MAD and D3(BJ) (98 atoms): 819 s on 16 vCPUs (AMD EPYC).", "starts for a second search with the learned potential PET-MAD and D3(BJ) (98 atoms): 322 s on 8 vCPUs (AMD EPYC).", "searches for saddles and their ends with a learned potential, and not DFT (98 atoms): 37 s on one shared H100.", "r²SCAN+rVV10 relaxation in VASP, with the learned potential PET-MAD choosing the steps, 6 runs (96 to 98 atoms): 96 to 3,546 s each on 32 vCPUs (AMD EPYC, Intel Xeon).", "r²SCAN+rVV10 single point in VASP, after a rough start in RPBE, 8 runs (96 to 98 atoms): 166 to 1,059 s each on 32 vCPUs (AMD EPYC, Intel Xeon).", "r²SCAN+rVV10 relaxation of a molecule in VASP, with the learned potential PET-MAD choosing the steps (2 atoms): 223 s on 8 vCPUs (AMD EPYC).", "r²SCAN+rVV10 single point of a molecule in VASP, after a rough start in RPBE (2 atoms): 199 s on 8 vCPUs (AMD EPYC).", "r²SCAN+rVV10 search for saddles and their ends in VASP, with the learned potential PET-MAD choosing the steps (98 atoms): 4,353 s on 32 vCPUs (AMD EPYC).", "rev-vdW-DF2 single point in VASP, after a rough start in RPBE, 3 runs (96 to 98 atoms): 114 to 266 s each on 16 vCPUs (AMD EPYC).", "RPBE single point in VASP, after a rough start in RPBE, 3 runs (96 to 98 atoms): 97 to 326 s each on 16 vCPUs (AMD EPYC, Intel Xeon).", "HSE06-D3(BJ) single point in VASP, after a rough start in RPBE, 3 runs (96 to 98 atoms): 237 to 844 s each on 32 vCPUs (AMD EPYC, Intel Xeon).", "rev-vdW-DF2 single point of a molecule in VASP, after a rough start in RPBE (2 atoms): 129 s on 8 vCPUs (Intel Xeon).", "RPBE single point of a molecule in VASP, after a rough start in RPBE (2 atoms): 41 s on 8 vCPUs (AMD EPYC).", "HSE06-D3(BJ) single point of a molecule in VASP, after a rough start in RPBE (2 atoms): 54 s on 8 vCPUs (Intel Xeon).", "r²SCAN+rVV10 force constants by finite differences in VASP, 2 runs (96 to 98 atoms): 1,822 to 2,047 s each on 32 vCPUs (AMD EPYC).", "r²SCAN+rVV10 force constants by finite differences in VASP (2 atoms): 281 s on 8 vCPUs (AMD EPYC)."]}